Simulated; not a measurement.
{"series": "Core levels of the products of the adsorption of the methylaluminium chlorides on bare Si(111), with adatoms and rest atoms (2×2)", "what_changes": "the number of Cl", "about": "These values are gathered from the members' own records, and the series may have further members that aren't given here. A pair of members is compared in the methods that have both. The methods disagree on it if two put it in opposite orders, each by more than any stated margin, and it's otherwise too close to tell if one is within that margin. Signs are counted likewise. A percentage is null where the mean size is within the margin. Agreement between methods doesn't show that they're right.", "quantities": [{"quantity": "Al 2p3/2 binding energy from the clean face's vacuum level, in eV", "methods_and_checks": ["Plane-wave PAW DFT in VASP 6.6.1, as the difference of total energies with and without a core hole, corrected on a surface for the hole's periodic images. Each functional takes the same structure, which r²SCAN+rVV10 in our DFT code relaxed, mostly from a learned potential's proposal. Each element's binding energies are tied to one measured line, so the functionals' agreement on their size shows little, and it's their changes between members that test them. The runs have a frozen core, and on our test molecules r²SCAN's 2p shifts of Al, Si, P and S were on average 6 to 7% larger than all-electron PySCF's, by up to 0.6 eV, and some metals' were off by as large a share or more. A small shift whose initial- and final-state parts nearly cancel can be off by a larger one. A member with unlike atoms of an element gives the sort that its note names. Unless the quantity names an element, that atom can be of another element from one member to the next, as the one that binds comes first. Outside metals each face has its own zero, its vacuum level, so a change of binding energy between faces includes that of their potentials, and spectra wouldn't show it as it stands. Members can differ in their site and coverage, and their own records have the known errors."], "members": [{"member": "AlMe3", "note": "2p3/2 of Al in C2H6Al, bonded to 2 C, and to 2 Si of the surface; its sort is unchecked against measurements", "r²SCAN": 76.88, "HSE06": 76.8, "PBEsol": 76.91}, {"member": "AlMe2Cl", "note": "2p3/2 of Al in CH3AlCl, bonded to C and Cl, and to 2 Si of the surface; its sort is unchecked against measurements", "r²SCAN": 78.22, "HSE06": 78.17, "PBEsol": 78.16}], "agreement": {"margin": 0.1, "all methods": {"on_each_member's_sign": {"agree": 2, "disagree": 0}, "on_each_pair's_order": {"agree": 1, "disagree": 0}}, "HSE06 against r²SCAN": {"on_each_member's_sign": {"agree": 2, "disagree": 0}, "on_each_pair's_order": {"agree": 1, "disagree": 0}, "mean_difference": -0.065, "mean_absolute_difference_as_percent_of_the_mean_size": 0.1, "mean_absolute_difference_in_changes_between_members_as_percent_of_their_mean_size": 2.2}, "PBEsol against r²SCAN": {"on_each_member's_sign": {"agree": 2, "disagree": 0}, "on_each_pair's_order": {"agree": 1, "disagree": 0}, "mean_difference": -0.015, "mean_absolute_difference_as_percent_of_the_mean_size": 0.1, "mean_absolute_difference_in_changes_between_members_as_percent_of_their_mean_size": 6.7}}}, {"quantity": "shift of the named atom's line from the free molecule's, in eV", "methods_and_checks": ["Plane-wave PAW DFT in VASP 6.6.1, as the difference of total energies with and without a core hole, corrected on a surface for the hole's periodic images. Each functional takes the same structure, which r²SCAN+rVV10 in our DFT code relaxed, mostly from a learned potential's proposal. Each element's binding energies are tied to one measured line, so the functionals' agreement on their size shows little, and it's their changes between members that test them. The runs have a frozen core, and on our test molecules r²SCAN's 2p shifts of Al, Si, P and S were on average 6 to 7% larger than all-electron PySCF's, by up to 0.6 eV, and some metals' were off by as large a share or more. A small shift whose initial- and final-state parts nearly cancel can be off by a larger one. A member with unlike atoms of an element gives the sort that its note names. Unless the quantity names an element, that atom can be of another element from one member to the next, as the one that binds comes first. Outside metals each face has its own zero, its vacuum level, so a change of binding energy between faces includes that of their potentials, and spectra wouldn't show it as it stands. Members can differ in their site and coverage, and their own records have the known errors."], "members": [{"member": "AlMe3", "note": "2p3/2 of Al in C2H6Al, bonded to 2 C, and to 2 Si of the surface; counted from free AlMe3's Al bonded to 3 C; its sort is unchecked against measurements", "r²SCAN": -2.46, "HSE06": -2.51, "PBEsol": -2.41}, {"member": "AlMe2Cl", "note": "2p3/2 of Al in CH3AlCl, bonded to C and Cl, and to 2 Si of the surface; counted from free AlMe2Cl's Al bonded to 2 C and Cl; its sort is unchecked against measurements", "r²SCAN": -2.23, "HSE06": -2.26, "PBEsol": -2.21}], "agreement": {"margin": 0.1, "all methods": {"on_each_member's_sign": {"agree": 2, "disagree": 0}, "on_each_pair's_order": {"agree": 1, "disagree": 0}}, "HSE06 against r²SCAN": {"on_each_member's_sign": {"agree": 2, "disagree": 0}, "on_each_pair's_order": {"agree": 1, "disagree": 0}, "mean_difference": -0.04, "mean_absolute_difference_as_percent_of_the_mean_size": 1.7, "mean_absolute_difference_in_changes_between_members_as_percent_of_their_mean_size": 8.7}, "PBEsol against r²SCAN": {"on_each_member's_sign": {"agree": 2, "disagree": 0}, "on_each_pair's_order": {"agree": 1, "disagree": 0}, "mean_difference": 0.035, "mean_absolute_difference_as_percent_of_the_mean_size": 1.5, "mean_absolute_difference_in_changes_between_members_as_percent_of_their_mean_size": 13.0}}}, {"quantity": "C 1s binding energy from the clean face's vacuum level, in eV", "methods_and_checks": ["Plane-wave PAW DFT in VASP 6.6.1, as the difference of total energies with and without a core hole, corrected on a surface for the hole's periodic images. Each functional takes the same structure, which r²SCAN+rVV10 in our DFT code relaxed, mostly from a learned potential's proposal. Each element's binding energies are tied to one measured line, so the functionals' agreement on their size shows little, and it's their changes between members that test them. The runs have a frozen core, and on our test molecules r²SCAN's 2p shifts of Al, Si, P and S were on average 6 to 7% larger than all-electron PySCF's, by up to 0.6 eV, and some metals' were off by as large a share or more. A small shift whose initial- and final-state parts nearly cancel can be off by a larger one. A member with unlike atoms of an element gives the sort that its note names. Unless the quantity names an element, that atom can be of another element from one member to the next, as the one that binds comes first. Outside metals each face has its own zero, its vacuum level, so a change of binding energy between faces includes that of their potentials, and spectra wouldn't show it as it stands. Members can differ in their site and coverage, and their own records have the known errors."], "members": [{"member": "AlMe3", "note": "1s of C in CH3, bonded to 3 H, and to Si of the surface; its sort is unchecked against measurements", "r²SCAN": 288.56, "HSE06": 288.52, "PBEsol": 288.6}, {"member": "AlMe2Cl", "note": "1s of C in CH3, bonded to 3 H, and to Si of the surface; its sort is unchecked against measurements", "r²SCAN": 288.97, "HSE06": 288.94, "PBEsol": 289.0}], "agreement": {"margin": 0.1, "all methods": {"on_each_member's_sign": {"agree": 2, "disagree": 0}, "on_each_pair's_order": {"agree": 1, "disagree": 0}}, "HSE06 against r²SCAN": {"on_each_member's_sign": {"agree": 2, "disagree": 0}, "on_each_pair's_order": {"agree": 1, "disagree": 0}, "mean_difference": -0.035, "mean_absolute_difference_as_percent_of_the_mean_size": 0.0, "mean_absolute_difference_in_changes_between_members_as_percent_of_their_mean_size": 2.4}, "PBEsol against r²SCAN": {"on_each_member's_sign": {"agree": 2, "disagree": 0}, "on_each_pair's_order": {"agree": 1, "disagree": 0}, "mean_difference": 0.035, "mean_absolute_difference_as_percent_of_the_mean_size": 0.0, "mean_absolute_difference_in_changes_between_members_as_percent_of_their_mean_size": 2.4}}}, {"quantity": "shift from the substrate's own line, of a surface atom that the species has changed, in eV", "methods_and_checks": ["Plane-wave PAW DFT in VASP 6.6.1, as the difference of total energies with and without a core hole, corrected on a surface for the hole's periodic images. Each functional takes the same structure, which r²SCAN+rVV10 in our DFT code relaxed, mostly from a learned potential's proposal. Each element's binding energies are tied to one measured line, so the functionals' agreement on their size shows little, and it's their changes between members that test them. The runs have a frozen core, and on our test molecules r²SCAN's 2p shifts of Al, Si, P and S were on average 6 to 7% larger than all-electron PySCF's, by up to 0.6 eV, and some metals' were off by as large a share or more. A small shift whose initial- and final-state parts nearly cancel can be off by a larger one. A member with unlike atoms of an element gives the sort that its note names. Unless the quantity names an element, that atom can be of another element from one member to the next, as the one that binds comes first. Outside metals each face has its own zero, its vacuum level, so a change of binding energy between faces includes that of their potentials, and spectra wouldn't show it as it stands. Members can differ in their site and coverage, and their own records have the known errors."], "members": [{"member": "AlMe3", "note": "2p3/2 of surface Si bonded to 3 Si, and to C of the species; its sort is unchecked against measurements", "r²SCAN": 0.06, "HSE06": 0.05, "PBEsol": 0.05}, {"member": "AlMe2Cl", "note": "2p3/2 of surface Si bonded to 3 Si, and to C of the species; its sort is unchecked against measurements", "r²SCAN": 0.43, "HSE06": 0.44, "PBEsol": 0.36}], "agreement": {"margin": 0.1, "all methods": {"on_each_member's_sign": {"agree": 1, "disagree": 0, "too_close_to_tell": 1}, "on_each_pair's_order": {"agree": 1, "disagree": 0}}, "HSE06 against r²SCAN": {"on_each_member's_sign": {"agree": 1, "disagree": 0, "too_close_to_tell": 1}, "on_each_pair's_order": {"agree": 1, "disagree": 0}, "mean_difference": 0.0, "mean_absolute_difference_as_percent_of_the_mean_size": 4.1, "mean_absolute_difference_in_changes_between_members_as_percent_of_their_mean_size": 5.4}, "PBEsol against r²SCAN": {"on_each_member's_sign": {"agree": 1, "disagree": 0, "too_close_to_tell": 1}, "on_each_pair's_order": {"agree": 1, "disagree": 0}, "mean_difference": -0.04, "mean_absolute_difference_as_percent_of_the_mean_size": 16.3, "mean_absolute_difference_in_changes_between_members_as_percent_of_their_mean_size": 16.2}}}]}